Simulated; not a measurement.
{"formula": "Mg2Ag5Zn2", "space_group": "P-6m2", "property": "relaxed structure and formation energy", "method": {"name": "r²SCAN", "program": "dft", "known_error": "On alloys and other crystals with few anions or none in our tests, it missed measured formation enthalpies by 0.05 eV per atom and volumes by 1.5% on average. Its competing phases and elements may have used any of our builds. Put on one zero, their energies agreed within 0.13 meV per atom in nine of ten, but about one magnetic run in fifty ended in another state."}, "notes": ["A learned potential took the relaxation's first steps, and DFT finished it. No distortion of lower symmetry was looked for, except any that an order of spins or orbitals brings, so the crystal may be unstable against one.", "The hull is built from a list of measured and predicted phases of these elements, in the same method. Most of those were relaxed by a learned potential and then loosely by DFT, which in a few left the potential's cell as it was.", "In our tests the cohesive energies of 22 transition metals missed by 0.4 eV per atom on average, and a compound carries its elements' errors in proportion.", "The states at the Fermi level are averaged over about 0.1 eV.", "A label such as Mg1 counts that element's sites, in the structure's order.", "The formation energy is relative to hcp Mg, fcc Ag and hcp Zn.", "Our list of phases has no other structure of this formula, so none was compared."], "values": {"formation_energy_eV_per_atom": -0.097, "energy_above_hull_meV_per_atom": 29, "cohesive_energy_eV_per_atom": 2.4, "band_gap_eV": 0.0, "states_at_fermi_level_per_eV_per_atom": 0.27, "unenhanced_sommerfeld_coefficient_mJ_per_K2_per_mol_of_atoms": 0.64, "density_g_per_cm3": 7.83, "volume_Å3_per_atom": 16.93, "magnetic_order": "none", "dimensions_of_bonding": 3, "is_polar": false, "nearest_neighbours_Å": {"Ag–Zn": 2.63, "Mg–Ag": 2.63}, "neighbours": {"Mg1": "11 Ag (3 at 2.63, 2 at 2.84 and 6 at 3.00 Å)", "Mg2": "8 Ag (2 at 2.81 and 6 at 2.98 Å) and 6 Zn at 3.04 Å", "Ag1": "3 Mg at 2.63 Å, 2 Zn at 2.72 Å and 6 Ag at 3.00 Å", "Ag2": "3 Zn at 2.63 Å, 4 Ag (1 at 2.82 and 3 at 2.98 Å) and 4 Mg (1 at 2.84 and 3 at 2.98 Å)", "Ag3": "4 Mg (1 at 2.81 and 3 at 3.00 Å), 7 Ag (1 at 2.88, 3 at 2.98 and 3 at 3.00 Å) and 3 Zn at 2.92 Å", "Zn": "7 Ag (3 at 2.63, 1 at 2.72 and 3 at 2.92 Å), 3 Mg at 3.04 Å and 1 Zn at 3.06 Å"}, "lowest_mixture_of_other_formulas": [{"formula": "MgAg3", "space_group": "Cmcm", "share_of_atoms": 0.57, "formation_energy_eV_per_atom": -0.13, "structure_is_by_analogy": true}, {"formula": "Mg2AgZn3", "space_group": "R-3m", "share_of_atoms": 0.239, "formation_energy_eV_per_atom": -0.176, "structure_is_from": "Alexandria"}, {"formula": "Ag6Zn7", "space_group": "R-3m", "share_of_atoms": 0.191, "formation_energy_eV_per_atom": -0.052, "structure_is_from": "Alexandria"}], "energy_above_that_mixture_meV_per_atom": 29}, "structure": {"cell": {"a": 4.55, "c": 8.502}, "sites": [["Mg", "1a", 0, 0, 0], ["Mg", "1d", "1/3", "2/3", 0.5], ["Ag", "1e", "2/3", "1/3", 0], ["Ag", "2g", 0, 0, 0.3342], ["Ag", "2h", "1/3", "2/3", 0.1694], ["Zn", "2i", "2/3", "1/3", 0.3198]], "relaxed_in": "r²SCAN", "before_relaxation": {"source": "a calculated one from the Alexandria database", "space_group": "Amm2", "cell": {"a": 8.665, "b": 4.643, "c": 7.853}, "sites": [["Mg", "2a", 0, 0, 0], ["Mg", "2b", 0.5, 0, 0.3293], ["Ag", "2a", 0, 0, 0.6644], ["Ag", "4c", 0.1697, 0, 0.3305], ["Ag", "4c", 0.3348, 0, 0.9959], ["Zn", "4c", 0.3174, 0, 0.6607]]}}, "notes_on_the_results": {"notes": ["The crystal's relaxation began in space group Amm2 with 9 atoms in the primitive cell, and ended within 0.03 Å of the higher symmetry of space group P-6m2.", "No lower state came from starting with parallel spins."]}, "run_times": {"relaxation_and_ground_state": ["The learned potential PET-MAD, first guess at the structure, which DFT may not use (9 atoms): 10 s on 4 vCPUs (Intel Xeon).", "r²SCAN single point, 4 runs (9 atoms): from 12 s (216 k-points, light settings) to 22 s (216 k-points, spin-polarised, light settings) on 4 vCPUs (AMD EPYC), summing to 71 s.", "r²SCAN relaxation, 2 runs (9 atoms): 16 s (256 k-points, 6 steps) and 19 s (640 k-points, 4 steps) on 16 vCPUs (AMD EPYC).", "r²SCAN single point with band energies (9 atoms, 320 k-points, bands at 262 k-points): 20 s on 16 vCPUs (AMD EPYC).", "Together these used 20 vCPU-minutes."]}}